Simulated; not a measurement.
{"formula": "Nb2PdS6", "space_group": "C2/m", "property": "plasma frequency and Fermi velocity", "method": {"name": "r²SCAN+rVV10", "program": "The DFT code and BoltzTraP2 26.3.1", "known_error": "In our tests on 28 metals, its plasma frequencies missed the measured ones by 13% in the median and were mostly too high, most of all in the magnets Fe and FeSn, at 1.7 and 2.6 times the measured."}, "notes": ["BoltzTraP2 interpolated the bands from 908 irreducible k-points. The sums over the Fermi surface are at 300 K, without spin–orbit coupling. The plasma frequency is Drude's, unscreened. All electrons are taken to have one mean free path λ, which isn't calculated. Correlations that make electrons heavier are left out."], "structure": {"cell": {"a": 11.884, "b": 3.28, "c": 9.978, "beta": 115.81}, "sites": [["Pd", "2a", 0, 0, 0], ["Nb", "4i", 0.3158, 0, 0.7076], ["S", "4i", 0.0114, 0, 0.2402], ["S", "4i", 0.2174, 0, 0.1264], ["S", "4i", 0.34, 0, 0.4596]], "relaxed_in": "r²SCAN+rVV10", "starting_structure": "a calculated one from the Materials Project"}, "values": {"plasma_frequency_eV": 1.65, "rms_fermi_velocity_1e5_m_per_s": 3.59, "resistivity_times_mean_free_path_1e-16_ohm_m2": 71.2, "lowest_plasma_frequency_eV": 0.24, "highest_plasma_frequency_eV": 2.67, "resistivity_times_mean_free_path_along_best_axis_1e-16_ohm_m2": 28.3, "resistivity_times_mean_free_path_along_worst_axis_1e-16_ohm_m2": null}, "ground_state": {"method": "r²SCAN+rVV10", "program": "dft", "energy_above_hull_meV_per_atom": 0, "magnetic_order": "none"}, "notes_on_the_results": {"notes": ["The plasma frequency is 2.67 eV along b, 0.98 at 10° from the normal to the ab plane and 0.24 at 10° from a, with a root mean square of 1.65.", "The resistivity times λ is 28.3 × 10⁻¹⁶ Ω m² along b, 158 at 10° from the normal to the ab plane and 2000 at 10° from a, with a harmonic mean of 71.2. A product of over 999 isn't given as a value, since it is only rough, and the k-mesh's noise can make it far too low."]}, "run_times": {"this_property": ["r²SCAN+rVV10 single point with band energies, 5 runs (9 atoms, 288 k-points): from 6 s (bands at 125 k-points) to 17 s (bands at 320 k-points) on 16 vCPUs, summing to 62 s.", "BoltzTraP2, band interpolation and Boltzmann transport, 3 runs (9 atoms): from 2 s (4 bands, 125 irreducible k-points) to 4 s (4 bands, 908 irreducible k-points) on 4 vCPUs (Intel Xeon), summing to 8 s.", "Together these used 17 vCPU-minutes."]}}